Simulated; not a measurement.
{"formula": "ZnGeP2", "space_group": "I-42d", "property": "the elastic constants, and the bulk, shear and Young's moduli", "method": {"name": "small strains, starting from the crystal as relaxed in revTPSS", "program": "VASP 6.6.1", "run_in": "revTPSS", "as_run": ["VASP strained the relaxed crystal, in revTPSS."], "in_general": "The cell is strained slightly along each independent direction, its atoms are relaxed, and the elastic constants are read from the stresses, in the ground state's own method and magnetic order. The moduli are Hill's means for a dense polycrystal at 0 K. They say how a perfect crystal gives at first, and nothing of when it yields or breaks. Our DFT code, VASP or ABINIT gives the forces and stresses, and our own scripts fit the constants to them. Outside our DFT code they also relax the atoms, and they correct VASP's stress for its cutoff."}, "notes": ["VASP strained the relaxed crystal, in revTPSS."], "structure": {"cell": {"a": 5.455, "c": 10.736}, "sites": [["Zn", "4a", 0, 0, 0], ["Ge", "4b", 0, 0, 0.5], ["P", "8d", 0.2541, 0.25, 0.125]], "relaxed_in": "revTPSS", "starting_structure": "a measured one from the Crystallography Open Database"}, "values": {"bulk_modulus_in_GPa": 80, "shear_modulus_in_GPa": 49, "Young's_modulus_in_GPa": 121}, "notes_on_the_results": {"notes": ["Elastic constants in GPa (atoms relaxed under strains of about 1%, x along a and y in the plane of a and b): C₁₁ = 124, C₁₂ = 56.2, C₁₃ = 58.8, C₃₃ = 124, C₄₄ = 63.4, C₆₆ = 62.4.", "A polycrystal, by Hill's mean: bulk modulus 80.0 GPa, shear modulus 48.7 GPa, Young's modulus 121 GPa, Poisson's ratio 0.25."]}, "run_times": {"this_calculation": ["The learned potential PET-OMat, finite-difference Hessian to precondition DFT's relaxation, 4 runs (8 atoms): 12 to 14 s each on 4 vCPUs (Intel Xeon), summing to 51 s.", "VASP, revTPSS relaxation in a fixed cell for the elastic constants, 4 runs (8 atoms, 147 k-points, 3 steps): 2.3 to 3.1 min each on 16 vCPUs, summing to 11 min.", "Together these used 3.0 vCPU-hours."]}}